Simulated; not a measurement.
{"formula": "Y8P4S3", "space_group": "C2/m", "property": "electric field gradients and quadrupole couplings", "method": {"name": "r²SCAN", "program": "dft", "known_error": "In our tests on 74 crystals, 83 quadrupole couplings of various elements lay typically 10% from the measured ones, and within 25% four times in five, though small ones can be far off."}, "notes": ["The gradients are for atoms at rest. Vzz is the tensor's principal value of largest size. A coupling is the size of eQVzz/h, for the isotope's tabulated quadrupole moment Q (Stone, IAEA, INDC(NDS)-0833, 2021). A site's number counts its element's sites in the structure's order."], "caution": "Some of these results are doubtful; see the notes after them.", "structure": {"cell": {"a": 11.16, "b": 11.18, "c": 7.891, "beta": 134.84}, "sites": [["Y", "4g", 0, 0.2464, 0], ["Y", "4h", 0, 0.2531, 0.5], ["Y", "4i", 0.247, 0, 0.49], ["Y", "4i", 0.25, 0, 0.0032], ["P", "2a", 0, 0, 0], ["P", "2d", 0, 0.5, 0.5], ["P", "4e", 0.25, 0.25, 0], ["S", "2c", 0, 0, 0.5], ["S", "4f", 0.25, 0.25, 0.5]], "relaxed_in": "r²SCAN", "starting_structure": "a calculated one from the Alexandria database"}, "values": {"sites": {"Y1": {"Vzz_1e21_V_per_m2": -5.41, "asymmetry": 0.53}, "Y2": {"Vzz_1e21_V_per_m2": -4.64, "asymmetry": 0.94}, "Y3": {"Vzz_1e21_V_per_m2": 2.69, "asymmetry": 0.53}, "Y4": {"Vzz_1e21_V_per_m2": -4.03, "asymmetry": 0.6}, "P1": {"Vzz_1e21_V_per_m2": 0.28, "asymmetry": 0.94}, "P2": {"Vzz_1e21_V_per_m2": 0.85, "asymmetry": 0.35}, "P3": {"Vzz_1e21_V_per_m2": -0.75, "asymmetry": 0.77}, "S1": {"Vzz_1e21_V_per_m2": -0.88, "asymmetry": 0.49, "Vzz_axis": "at 20° to its shortest bond (to Y)", "isotope": "33S", "quadrupole_coupling_size_MHz": 1.48, "highest_NQR_line_MHz": 0.767}, "S2": {"Vzz_1e21_V_per_m2": 0.8, "asymmetry": 0.64, "Vzz_axis": "at 70° to its shortest bond (to Y)", "isotope": "33S", "quadrupole_coupling_size_MHz": 1.35, "highest_NQR_line_MHz": 0.718}}}, "ground_state": {"method": "r²SCAN", "program": "dft", "energy_above_hull_meV_per_atom": 18, "magnetic_order": "none"}, "notes_on_the_results": {"notes": ["At S1, a coarser mesh of k-points changes the gradient by 8%.", "At S2, a coarser mesh of k-points changes the gradient by 6%.", "By Löwdin's projections, S1's p orbital along the axis of Vzz holds 1.59 electrons, and the two across it 1.59 each on average; S2's p orbital along the axis of Vzz holds 1.58 electrons, and the two across it 1.58 each on average. These counts move charge from anions to cations, so they compare only between sites with like neighbours, and to about 0.03 electron. In our tests an imbalance of under 0.2 electron followed the gradient poorly.", "At Y1, Y2, Y3, Y4, P1, P2 and P3, a coarser mesh of k-points may change the gradient by up to a quarter, or by 0.04 × 10²¹ V/m² where it is small.", "Where the asymmetry is near 1, Vzz's sign and axis say little."]}, "run_times": {"this_property": ["r²SCAN single point with electric field gradients, 2 runs (15 atoms): 14 s (300 k-points) and 19 s (8×8×8 k-mesh) on 16 vCPUs (AMD EPYC).", "r²SCAN single point (15 atoms, 300 k-points): 22 s on 16 vCPUs (AMD EPYC).", "Together these used 15 vCPU-minutes."]}}